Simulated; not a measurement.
{"formula": "CsXeF7", "space_group": "P2_13", "property": "phonon spectrum", "method": {"name": "harmonic phonons by finite displacements in r²SCAN", "program": "The DFT code for the forces and phonopy 4.13 for the dynamical matrices, with our own scripts for the force constants, their interpolation and the sums", "known_error": "In our tests of r²SCAN on insulators without moments, the highest optical frequency at Γ, without any longitudinal shift, was typically 1.3% from the measured one (91 crystals) and the entropy at 298 K 1.2% (62), with nine in ten within about 6 and 4%, but one soft polar mode was 30% too low. Those tests had phonopy's usual interpolation, and not this one, which hasn't been tested against measurement. It's least sure for the softest sound waves, which it can make too stiff or too soft, and so for the displacements, above all in layers, chains or molecules."}, "notes": ["The force constants are from frozen waves at 4 distinct wavevectors, on a superlattice that is at least 17 Å across.", "The LO–TO splitting is from Born charges and ε∞ found by perturbation theory with r²SCAN.", "The optical frequencies at Γ are without the shift of the longitudinal modes.", "The sums over the modes are given whether or not the crystal survives to each temperature, and leave out anharmonicity and thermal expansion.", "An instability between the calculated wavevectors could be missed, as could a weak one to a uniform strain.", "The Debye temperature is that of a Debye spectrum with the same mean frequency, and can lie far from the usual one, which rests on the sound waves.", "The values leave out spin–orbit coupling.", "The remaining notes are on the crystal's structure and ground state.", "The gap of a halide in r²SCAN is typically 25 to 35% too narrow, by our tests.", "With spin–orbit coupling a gap in r²SCAN is usually too narrow, so it needn't be nearer the real one than the gap without."], "caution": "The crystal's structure or ground state is in some doubt; see the notes after the results.", "structure": {"cell": {"a": 8.523}, "sites": [["Cs", "4a", 0.1008, 0.1008, 0.1008], ["Xe", "4a", 0.4024, 0.4024, 0.4024], ["F", "4a", 0.5432, 0.5432, 0.5432], ["F", "12b", 0.0868, 0.8208, 0.8464], ["F", "12b", 0.1082, 0.6986, 0.113]], "relaxed_in": "r²SCAN", "starting_structure": "a calculated one from the Materials Project"}, "values": {"has_imaginary_modes": false, "highest_frequency_cm-1": 568, "optical_frequencies_at_gamma_cm-1": [36, 36, 40, 40, 40, 42, 43, 43, 43, 45, 45, 45, 48, 48, 56, 56, 56, 56, 61, 61, 61, 66, 66, 68, 68, 68, 75, 75, 75, 82, 86, 86, 86, 88, 88, 103, 103, 103, 110, 110, 110, 206, 206, 206, 214, 214, 214, 217, 217, 240, 240, 240, 244, 264, 264, 264, 267, 268, 268, 268, 268, 268, 272, 272, 272, 297, 297, 297, 302, 329, 329, 329, 329, 329, 333, 333, 333, 384, 390, 390, 390, 438, 438, 438, 438, 438, 464, 464, 464, 475, 475, 475, 477, 485, 485, 503, 503, 503, 516, 516, 516, 544, 547, 547, 547], "highest_longitudinal_frequency_at_gamma_cm-1": 568, "frequencies_at_zone_boundary_cm-1": {"X": [24, 24, 24, 24, 37, 37, 40, 40, 41, 41, 45, 45, 46, 46, 47, 47, 50, 50, 57, 57, 58, 58, 66, 66, 66, 66, 69, 69, 70, 70, 76, 76, 83, 83, 86, 86, 93, 93, 97, 97, 107, 107, 112, 112, 207, 207, 209, 209, 213, 213, 217, 217, 239, 239, 243, 243, 264, 264, 265, 265, 268, 268, 268, 268, 269, 269, 271, 271, 296, 296, 301, 301, 328, 328, 331, 331, 331, 331, 332, 332, 388, 388, 394, 394, 438, 438, 441, 441, 450, 450, 460, 460, 479, 479, 480, 480, 482, 482, 501, 501, 524, 524, 537, 537, 545, 545, 557, 557], "M": [29, 29, 30, 30, 34, 34, 35, 35, 41, 41, 45, 45, 46, 46, 48, 48, 55, 55, 56, 56, 58, 58, 64, 64, 67, 67, 68, 68, 73, 73, 75, 75, 82, 82, 86, 86, 95, 95, 99, 99, 103, 103, 112, 112, 208, 208, 211, 211, 212, 212, 216, 216, 240, 240, 243, 243, 264, 264, 265, 265, 268, 268, 268, 268, 270, 270, 270, 270, 296, 296, 301, 301, 329, 329, 329, 329, 332, 332, 332, 332, 390, 390, 392, 392, 439, 439, 439, 439, 450, 450, 456, 456, 469, 469, 472, 472, 498, 498, 501, 501, 516, 516, 542, 542, 545, 545, 563, 563], "R": [31, 31, 31, 31, 37, 37, 37, 37, 44, 44, 44, 44, 44, 44, 44, 44, 58, 58, 58, 58, 63, 63, 63, 63, 67, 67, 67, 67, 73, 73, 73, 73, 84, 84, 84, 84, 96, 96, 96, 96, 107, 107, 107, 107, 212, 212, 212, 212, 212, 212, 212, 212, 242, 242, 242, 242, 264, 264, 264, 264, 267, 267, 267, 267, 271, 271, 271, 271, 298, 298, 298, 298, 330, 330, 330, 330, 331, 331, 331, 331, 390, 390, 390, 390, 439, 439, 439, 439, 450, 450, 450, 450, 476, 476, 476, 476, 487, 487, 487, 487, 539, 539, 539, 539, 554, 554, 554, 554]}, "dispersion_cm-1": {"(ζ, 0, 0)": {"ζ = 0": [0, 0, 0, 36, 36, 40, 40, 40, 42, 43, 43, 43, 45, 45, 47, 48, 48, 56, 56, 56, 56, 61, 61, 65, 66, 66, "…", 516, 516, 543, 544, 547, 547, 568], "ζ = 1/4*": [13, 13, 23, 33, 34, 37, 38, 40, 40, 43, 44, 45, 45, 46, 47, "…", 542, 544, 546, 550, 565], "ζ = 1/2": [24, 24, 24, 24, 37, 37, 40, 40, 41, 41, 45, 45, 46, 46, 47, 47, 50, 50, 57, 57, 58, 58, 66, 66, 66, 66, 69, 69, 70, 70, "…", 501, 501, 524, 524, 537, 537, 545, 545, 557, 557]}, "(ζ, ζ, 0)": {"ζ = 0": [0, 0, 0, 36, 36, 40, 40, 40, 42, 43, 43, 43, 45, 45, 47, 48, 48, 56, 56, 56, 56, 61, 61, 65, 66, 66, "…", 516, 516, 543, 544, 547, 547, 568], "ζ = 1/4*": [17, 18, 31, 33, 33, 35, 38, 40, 40, 42, 44, 44, 45, 46, 47, "…", 543, 544, 545, 553, 565], "ζ = 1/2": [29, 29, 30, 30, 34, 34, 35, 35, 41, 41, 45, 45, 46, 46, 48, 48, 55, 55, 56, 56, 59, 59, 64, 64, 67, 67, 68, 68, 73, 73, "…", 501, 501, 516, 516, 542, 542, 545, 545, 563, 563]}, "(ζ, ζ, ζ)": {"ζ = 0": [0, 0, 0, 36, 36, 40, 40, 40, 42, 43, 43, 43, 45, 45, 47, 48, 48, 56, 56, 56, 56, 61, 61, 65, 66, 66, "…", 516, 516, 543, 544, 547, 547, 568], "ζ = 1/4*": [21, 21, 32, 34, 35, 37, 37, 38, 42, 42, 43, 44, 46, 46, 47, "…", 543, 545, 546, 554, 565], "ζ = 1/2": [31, 31, 31, 31, 37, 37, 37, 37, 44, 44, 44, 44, 45, 45, 45, 45, 58, 58, 58, 58, 63, 63, 63, 63, 67, 67, 67, 67, 73, 73, 73, 73, 84, 84, 84, 84, 96, 96, 96, 96, 107, 107, 107, 107, 212, 212, 212, 212, 212, 212, 212, 212, 242, 242, 242, 242, 264, 264, 264, 264, "…", 450, 450, 450, 450, 476, 476, 476, 476, 487, 487, 487, 487, 539, 539, 539, 539, 554, 554, 554, 554]}}, "density_of_states": {"bin_width_cm-1": 40, "percent_of_modes": [7, 22, 11, 0, 0, 9, 13, 4, 7, 4, 2, 9, 5, 6, 1]}, "mean_frequency_cm-1": 239, "mean_frequency_by_element_cm-1": {"Cs": 52, "Xe": 224, "F": 268}, "debye_temperature_of_the_mean_frequency_K": 459, "widest_gap_cm-1": 94, "branch_groups": [{"branches": 44, "range_cm-1": [0, 112], "kinetic_energy_percent": {"F": 59, "Cs": 27, "Xe": 14}}, {"branches": 8, "range_cm-1": [206, 217], "kinetic_energy_percent": {"F": 87, "Xe": 13}}, {"branches": 4, "range_cm-1": [239, 244], "kinetic_energy_percent": {"F": 100}}, {"branches": 12, "range_cm-1": [263, 272], "kinetic_energy_percent": {"F": 95}}, {"branches": 4, "range_cm-1": [296, 302], "kinetic_energy_percent": {"F": 99}}, {"branches": 8, "range_cm-1": [328, 334], "kinetic_energy_percent": {"F": 99}}, {"branches": 4, "range_cm-1": [384, 398], "kinetic_energy_percent": {"F": 89, "Xe": 11}}, {"branches": 24, "range_cm-1": [437, 568], "kinetic_energy_percent": {"F": 85, "Xe": 15}}], "zero_point_energy_meV_per_atom": 44.5, "vibrational_free_energy_meV_per_atom": {"50 K": 43, "100 K": 38, "200 K": 18, "298 K": -11, "600 K": -139, "1000 K": -367}, "vibrational_entropy_J_per_K_mol_atoms": {"50 K": 6.3, "100 K": 13.3, "200 K": 24.2, "298 K": 32.2, "600 K": 48.3, "1000 K": 60.7}, "isochoric_heat_capacity_J_per_K_mol_atoms": {"50 K": 7.9, "100 K": 12.6, "200 K": 18.7, "298 K": 21.5, "600 K": 24.0, "1000 K": 24.6}, "isochoric_specific_heat_at_298_K_J_per_g_K": 0.488, "mean_on_site_force_constant_N_per_m": {"Cs": 25, "Xe": 701, "F": 109}, "rms_displacement_along_one_axis_at_298_K_Å": {"Cs": 0.175, "Xe": 0.149, "F": 0.204}, "rms_displacement_along_one_axis_at_0_K_Å": {"Cs": 0.053, "Xe": 0.043, "F": 0.079}}, "ground_state": {"method": "r²SCAN", "program": "dft", "energy_above_hull_meV_per_atom": 0, "magnetic_order": "none"}, "notes_on_the_results": {"notes": ["For the interpolation, each force constant, apart from the dipoles' part, which is summed by Ewald's method, is shared among its pair's periodic images, with weights that fall as the seventh power of their distance, and the shares are then adjusted to meet Born and Huang's conditions of rotational invariance and zero stress. That leaves the modes at the superlattice's own wavevectors as they were calculated.", "The zone's boundary is listed only where a wave doubles the cell. The softest mode there has 35% of its kinetic energy on F, 33% on Cs and 32% on Xe, and moves the atoms mostly across the wavevector. F moves furthest.", "The dispersion's lines are in the reciprocal axes of the conventional cell, and run from Γ up to the wave that doubles the primitive cell. A point with * is interpolated, which is least sure for the lowest branches, and can make a real mode imaginary, or an imaginary one real. At ζ = 0 the longitudinal modes have their shift for that direction. Only the lowest and the highest modes are listed, and … stands for the rest.", "The remaining notes are on the crystal's structure and ground state.", "The ground state's band edges weren't searched for again with spin–orbit coupling, so its gap with that may be too wide."]}, "run_times": {"this_property": ["r²SCAN single point (36 atoms, 16 k-points): 25 s on 4 vCPUs (AMD EPYC).", "r²SCAN single point, 81 runs: from 12 s (36 atoms, 16 k-points) to 26 s (72 atoms, 8 k-points) on 16 vCPUs (AMD EPYC), summing to 27 min.", "r²SCAN DFPT permittivity and Born charges with their ground state (36 atoms, 3×3×3 k-mesh, further k-points of its own for the field's response): 29 s on 16 vCPUs (AMD EPYC).", "phonopy, phonon spectrum and thermal properties from given force constants (36 atoms): 5 s on 4 vCPUs (AMD EPYC).", "phonopy, phonon spectrum and thermal properties from given force constants (36 atoms): 42 s on 1 vCPU (Intel Xeon).", "phonopy, phonon density of states from given force constants (36 atoms): 4 s on 1 vCPU (Intel Xeon).", "phonopy, phonon dispersion from given force constants (36 atoms): 2 s on 1 vCPU (Intel Xeon).", "Together these used 7.2 vCPU-hours."]}}